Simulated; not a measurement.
{"formula": "CaSc6Se8", "space_group": "Fm-3m", "property": "relaxed structure and formation energy", "method": {"name": "r²SCAN", "program": "dft", "known_error": "On compounds other than oxides and halides in our tests, it missed measured formation enthalpies by 0.06 eV per atom and volumes by 1.6% on average. Its competing phases and elements may have used any of our builds. Put on one zero, their energies agreed within 0.13 meV per atom in nine of ten, but about one magnetic run in fifty ended in another state."}, "notes": ["A learned potential took the relaxation's first steps, and DFT finished it. No distortion of lower symmetry was looked for, except any that an order of spins or orbitals brings, so the crystal may be unstable against one.", "The hull is built from a list of measured and predicted phases of these elements, in the same method. Most of those were relaxed by a learned potential and then loosely by DFT, which in a few left the potential's cell as it was.", "In our tests the cohesive energies of 22 transition metals missed by 0.4 eV per atom on average, and a compound carries its elements' errors in proportion.", "The states at the Fermi level are averaged over about 0.1 eV.", "A label such as Se1 counts that element's sites, in the structure's order.", "The formation energy is relative to fcc Ca, hcp Sc (ferromagnetic in r²SCAN, unlike the real metal; the moments lower that metal by about 40 meV per Sc atom) and trigonal Se.", "Our list of phases has no other structure of this formula, so none was compared."], "structure": {"cell": {"a": 10.945}, "sites": [["Ca", "4a", 0, 0, 0], ["Sc", "24d", 0, 0.25, 0.25], ["Se", "8c", 0.25, 0.25, 0.25], ["Se", "24e", 0.2593, 0, 0]], "relaxed_in": "r²SCAN", "before_relaxation": {"source": "a calculated one from the Alexandria database", "space_group": "Fm-3m", "cell": {"a": 10.972}, "sites": [["Ca", "4a", 0, 0, 0], ["Sc", "24d", 0, 0.25, 0.25], ["Se", "8c", 0.25, 0.25, 0.25], ["Se", "24e", 0.2605, 0, 0]]}}, "values": {"formation_energy_eV_per_atom": -1.922, "energy_above_hull_meV_per_atom": 56, "cohesive_energy_eV_per_atom": 5.02, "band_gap_eV": 0.0, "states_at_fermi_level_per_eV_per_atom": 0.38, "unenhanced_sommerfeld_coefficient_mJ_per_K2_per_mol_of_atoms": 0.91, "density_g_per_cm3": 4.77, "volume_Å3_per_atom": 21.85, "magnetic_order": "none", "dimensions_of_bonding": 3, "is_polar": false, "nearest_neighbours_Å": {"Sc–Se": 2.74, "Ca–Se": 2.84}, "neighbours": {"Ca": "6 Se at 2.84 Å [CaSe₆ octahedron]", "Sc": "6 Se at 2.74 Å [ScSe₆ octahedron, angles 86 to 94°]", "Se1": "6 Sc at 2.74 Å", "Se2": "4 Sc at 2.74 Å and 1 Ca at 2.84 Å"}, "shortest_distances_of_other_pairs_Å": {"Ca–Sc": 3.87, "Sc–Sc": 3.87}, "lowest_mixture_of_other_formulas": [{"formula": "Sc5Se6", "space_group": "C2/m", "share_of_atoms": 0.733, "formation_energy_eV_per_atom": -1.941, "structure_is_from": "Alexandria"}, {"formula": "CaSe", "space_group": "Fm-3m", "share_of_atoms": 0.133, "formation_energy_eV_per_atom": -2.324, "structure_is_from": "the Materials Project"}, {"formula": "ScSe", "space_group": "P6_3/mmc", "share_of_atoms": 0.133, "formation_energy_eV_per_atom": -1.836, "structure_is_by_analogy": true}], "energy_above_that_mixture_meV_per_atom": 56}, "notes_on_the_results": {"notes": ["Through its 6 Se, Ca shares edges with 12 Sc. Through its 6 Se, Sc shares edges with 2 Ca and 8 Sc, and corners with 6 Sc (Sc–Se–Sc 176 to 180°).", "The ScSe in the mixture lies 33 meV per atom below a measured form, which is in space group Fm-3m (COD 1537916).", "No lower state came from starting with parallel spins. The first, coarse run had moments, which died in the relaxation."]}, "run_times": {"relaxation_and_ground_state": ["The learned potential PET-MAD, first guess at the structure, which DFT may not use (15 atoms): 10 s on 4 vCPUs (AMD EPYC).", "r²SCAN single point, 5 runs (15 atoms): from 13 s (5×5×5 k-mesh, light settings) to 24 s (7×7×7 k-mesh) on 4 vCPUs (Intel Xeon), summing to 97 s.", "r²SCAN relaxation, 2 runs (15 atoms, 5×5×5 k-mesh, spin-polarised, 5 steps): 11 to 14 s each on 16 vCPUs (AMD EPYC).", "r²SCAN single point with band energies (15 atoms, 5×5×5 k-mesh, bands at 47 k-points): 9 s on 16 vCPUs (AMD EPYC).", "Together these used 16 vCPU-minutes."]}}